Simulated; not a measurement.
{"formula": "Li2SO4·H2O", "space_group": "P2_1", "property": "relaxed structure and ground state", "method": {"name": "PBE", "program": "dft", "in_general": "The crystal is relaxed with density functional theory in a plane-wave PAW code, using PBE, a GGA functional, with spin. DFT starts from a learned potential's guess (PET-MAD or PET-OMat) where that lies near the starting structure, and from the starting structure too where the guess goes far. A few collinear magnetic orders are tried wherever a moment survives, and the relaxation keeps the starting symmetry unless such an order lowers it. All this is at 0 K, for perfectly ordered crystals, without zero-point energy, spin–orbit coupling, a Hubbard U or long-range dispersion forces."}, "structure": {"cell": {"a": 5.561, "b": 4.912, "c": 8.288, "beta": 107.18}, "sites": [["Li", "2a", 0.0604, 0, 0.3954], ["Li", "2a", 0.1969, 0.515, 0.0058], ["H", "2a", 0.4673, 0.8668, 0.3177], ["H", "2a", 0.4914, 0.6086, 0.5482], ["S", "2a", 0.2048, 0.0182, 0.7911], ["O", "2a", 0.069, 0.1291, 0.62], ["O", "2a", 0.0963, 0.1439, 0.9192], ["O", "2a", 0.1662, 0.7163, 0.79], ["O", "2a", 0.4115, 0.9423, 0.4105], ["O", "2a", 0.4766, 0.0869, 0.8315]], "relaxed_in": "PBE", "starting_structure": "a measured one from the Crystallography Open Database", "before_relaxation": {"space_group": "P2_1", "cell": {"a": 5.454, "b": 4.857, "c": 8.173, "beta": 107.37}, "sites": [["Li", "2a", 0.0609, 0, 0.3943], ["Li", "2a", 0.1967, 0.5103, 0.0062], ["H", "2a", 0.4673, 0.9042, 0.3082], ["H", "2a", 0.4955, 0.643, 0.5634], ["S", "2a", 0.2076, 0.0134, 0.7922], ["O", "2a", 0.0662, 0.1273, 0.6217], ["O", "2a", 0.1003, 0.1364, 0.9217], ["O", "2a", 0.169, 0.7148, 0.7896], ["O", "2a", 0.4127, 0.9854, 0.397], ["O", "2a", 0.478, 0.0844, 0.8297]]}}, "values": {"volume_Å3_per_atom": 10.82, "density_g_per_cm3": 1.96, "formation_energy_eV_per_atom": -1.638, "band_gap_eV": 5.62, "least_direct_gap_eV": 5.62, "magnetic_order": "none"}, "measured": ["Measured at an unlisted temperature: a = 5.454 Å, b = 4.857 Å, c = 8.173 Å and β = 107.37° (Smith et al., The Journal of Chemical Physics, 1968; COD 1008190). The relaxed volume is 4.7% larger. In the measured cell, the relaxed fractional coordinates put every atom within 0.20 Å of its measured place."], "notes_on_the_results": {"notes": ["Relaxed Li₂SO₄·H₂O: space group P2_1, 20 atoms in the primitive cell, 10.82 Å³ per atom, 1.96 g/cm³", "Neighbours: Li1 has 4 O (1 at 1.94, 2 at 1.95 and 1 at 1.98 Å) [LiO₄ tetrahedron, angles 102 to 122°]. Li2 has 4 O (1 at 1.95, 1 at 1.98 and 2 at 2.01 Å) [LiO₄ tetrahedron, angles 101 to 122°]. H1 and H2 have 1 O at 0.98 Å, and face 1 O at 1.93 to 1.97 Å (O–H···O 154 to 156°). S has 4 O (1 at 1.49 and 3 at 1.50 Å). O1, O2 and O3 have 1 S at 1.50 Å and 2 Li at 1.95 to 2.01 Å. O4 has 2 H at 0.98 Å (109° apart) and 1 Li at 1.94 Å. O5 has 1 S at 1.49 Å and 1 Li at 1.95 Å. The shortest Li–Li distance is 3.19 Å.", "Formation energy: −1.638 eV per atom, from bcc Li (space group Im-3m), H₂ molecules, orthorhombic S₈ (space group Fddd) and O₂ molecules.", "Magnetism: no moments survive from a start with parallel spins.", "Band gap (PBE): 5.62 eV, direct, at Γ."]}, "run_times": {"this_calculation": ["PBE single point, 2 runs (20 atoms): 8 s (48 k-points, spin-polarised) and 13 s (200 k-points) on 4 vCPUs (AMD EPYC).", "PBE relaxation (20 atoms, 48 k-points, 8 steps): 14 s on 4 vCPUs (AMD EPYC).", "PBE single point with band energies (20 atoms, 48 k-points, bands at 112 k-points): 11 s on 16 vCPUs (Intel Xeon).", "PBE single point with band energies (20 atoms, 48 k-points, bands at 5 k-points): 5 s on 4 vCPUs (AMD EPYC).", "Together these used 5.6 vCPU-minutes."]}}